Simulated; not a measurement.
{"formula": "TiBe12", "space_group": "I4/mmm", "property": "the elastic constants, and the bulk, shear and Young's moduli", "method": {"name": "small strains, starting from the crystal as relaxed in RPBE", "program": "our DFT code", "run_in": "RPBE", "as_run": ["Our DFT code strained the relaxed crystal, in RPBE."], "in_general": "The cell is strained slightly along each independent direction, its atoms are relaxed, and the elastic constants are read from the stresses, in the ground state's own method and magnetic order. The moduli are Hill's means for a dense polycrystal at 0 K. They say how a perfect crystal gives at first, and nothing of when it yields or breaks. Our DFT code, VASP or ABINIT gives the forces and stresses, and our own scripts fit the constants to them. Outside our DFT code they also relax the atoms, and they correct VASP's stress for its cutoff."}, "notes": ["Our DFT code strained the relaxed crystal, in RPBE."], "values": {"bulk_modulus_in_GPa": 121, "shear_modulus_in_GPa": 129, "Young's_modulus_in_GPa": 286}, "structure": {"cell": {"a": 7.382, "c": 4.192}, "sites": [["Ti", "2a", 0, 0, 0], ["Be", "8f", 0.25, 0.25, 0.25], ["Be", "8i", 0.3511, 0, 0], ["Be", "8j", 0.2825, 0.5, 0]], "relaxed_in": "RPBE", "starting_structure": "a calculated one from the Materials Project"}, "notes_on_the_results": {"notes": ["Elastic constants in GPa (atoms relaxed under strains of about 2%, x along a and y in the plane of a and b): C₁₁ = 339, C₁₂ = −1.1, C₁₃ = 34.1, C₃₃ = 280, C₄₄ = 122, C₆₆ = 111.", "A polycrystal, by Hill's mean: bulk modulus 121 GPa, shear modulus 129 GPa, Young's modulus 286 GPa, Poisson's ratio 0.11."]}, "run_times": {"this_calculation": ["Our DFT code, RPBE relaxation in a fixed cell for the elastic constants, 4 runs (13 atoms, 16×16×16 k-mesh): from 16 s (4 steps) to 35 s (5 steps) on 16 vCPUs (AMD EPYC), summing to 96 s."]}}